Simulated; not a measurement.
{"formula": "C10H10N4", "space_group": "P-1", "property": "electric field gradients and quadrupole couplings", "method": {"name": "r²SCAN+rVV10", "program": "dft", "known_error": "In our tests on 74 crystals, 83 quadrupole couplings of various elements lay typically 10% from the measured ones, and within 25% four times in five, though small ones can be far off."}, "notes": ["The gradients are for atoms at rest. Vzz is the tensor's principal value of largest size. A coupling is the size of eQVzz/h, for the isotope's tabulated quadrupole moment Q (Stone, IAEA, INDC(NDS)-0833, 2021). A site's number counts its element's sites in the structure's order.", "Our tests had no ²H, and no ¹⁴N in a molecule. Where water or a CH₃, NH₃ or NH₄ group turns, a measured coupling is an average, and can be far smaller.", "The remaining notes are on the crystal's structure and ground state.", "In a crystal of molecules, the gap in r²SCAN+rVV10 was typically 35 to 45% narrower than by G₀W₀ in our tests."], "values": {"sites": {"C1": {"Vzz_1e21_V_per_m2": 2.87, "asymmetry": 0.15}, "C2": {"Vzz_1e21_V_per_m2": 3.29, "asymmetry": 0.41}, "C3": {"Vzz_1e21_V_per_m2": 3.63, "asymmetry": 0.12}, "C4": {"Vzz_1e21_V_per_m2": 2.58, "asymmetry": 0.35}, "C5": {"Vzz_1e21_V_per_m2": 2.6, "asymmetry": 0.11}, "C6": {"Vzz_1e21_V_per_m2": 1.23, "asymmetry": 0.46}, "C7": {"Vzz_1e21_V_per_m2": 3.07, "asymmetry": 0.56}, "C8": {"Vzz_1e21_V_per_m2": 3.84, "asymmetry": 0.38}, "C9": {"Vzz_1e21_V_per_m2": 3.19, "asymmetry": 0.59}, "C10": {"Vzz_1e21_V_per_m2": 0.67, "asymmetry": 0.79}, "H1": {"Vzz_1e21_V_per_m2": 2.93, "asymmetry": 0.07, "isotope": "2H", "quadrupole_coupling_size_MHz": 0.202, "highest_NQR_line_MHz": 0.155}, "H2": {"Vzz_1e21_V_per_m2": 3.05, "asymmetry": 0.2, "isotope": "2H", "quadrupole_coupling_size_MHz": 0.211, "highest_NQR_line_MHz": 0.168}, "H3": {"Vzz_1e21_V_per_m2": 2.89, "asymmetry": 0.06, "isotope": "2H", "quadrupole_coupling_size_MHz": 0.2, "highest_NQR_line_MHz": 0.153}, "H4": {"Vzz_1e21_V_per_m2": 2.86, "asymmetry": 0.09, "isotope": "2H", "quadrupole_coupling_size_MHz": 0.197, "highest_NQR_line_MHz": 0.152}, "H5": {"Vzz_1e21_V_per_m2": 2.99, "asymmetry": 0.11, "isotope": "2H", "quadrupole_coupling_size_MHz": 0.207, "highest_NQR_line_MHz": 0.16}, "H6": {"Vzz_1e21_V_per_m2": 3.0, "asymmetry": 0.19, "isotope": "2H", "quadrupole_coupling_size_MHz": 0.207, "highest_NQR_line_MHz": 0.165}, "H7": {"Vzz_1e21_V_per_m2": 2.82, "asymmetry": 0.04, "isotope": "2H", "quadrupole_coupling_size_MHz": 0.195, "highest_NQR_line_MHz": 0.148}, "H8": {"Vzz_1e21_V_per_m2": 2.86, "asymmetry": 0.05, "isotope": "2H", "quadrupole_coupling_size_MHz": 0.197, "highest_NQR_line_MHz": 0.15}, "H9": {"Vzz_1e21_V_per_m2": 2.68, "asymmetry": 0.03, "isotope": "2H", "quadrupole_coupling_size_MHz": 0.185, "highest_NQR_line_MHz": 0.141}, "H10": {"Vzz_1e21_V_per_m2": 2.75, "asymmetry": 0.02, "isotope": "2H", "quadrupole_coupling_size_MHz": 0.19, "highest_NQR_line_MHz": 0.144}, "N1": {"Vzz_1e21_V_per_m2": -7.3, "asymmetry": 0.21, "Vzz_axis": "at 56° to its shortest bond (to C)", "isotope": "14N", "quadrupole_coupling_size_MHz": 3.61, "highest_NQR_line_MHz": 2.89}, "N2": {"Vzz_1e21_V_per_m2": -7.86, "asymmetry": 0.21, "Vzz_axis": "at 57° to its shortest bond (to C)", "isotope": "14N", "quadrupole_coupling_size_MHz": 3.88, "highest_NQR_line_MHz": 3.11}, "N3": {"Vzz_1e21_V_per_m2": -6.91, "asymmetry": 0.39, "Vzz_axis": "at 83° to the line to its nearest atom, an H", "isotope": "14N", "quadrupole_coupling_size_MHz": 3.42, "highest_NQR_line_MHz": 2.89}, "N4": {"Vzz_1e21_V_per_m2": -9.26, "asymmetry": 0.29, "Vzz_axis": "at 59° to its shortest bond (to C)", "isotope": "14N", "quadrupole_coupling_size_MHz": 4.58, "highest_NQR_line_MHz": 3.77}}}, "structure": {"cell": {"a": 6.826, "b": 6.999, "c": 9.253, "alpha": 93.97, "beta": 90.49, "gamma": 107}, "sites": [["C", "2i", -0.0061, 0.1287, 0.3133], ["C", "2i", 0.0017, 0.2821, 0.9302], ["C", "2i", 0.0751, 0.8424, 0.822], ["C", "2i", 0.0662, 0.2452, 0.076], ["C", "2i", 0.0919, 0.4104, 0.7115], ["C", "2i", 0.2035, 0.7769, 0.1155], ["C", "2i", 0.2031, 0.1887, 0.3435], ["C", "2i", 0.2483, 0.7411, 0.2563], ["C", "2i", 0.274, 0.2997, 0.1178], ["C", "2i", 0.4636, 0.8073, 0.3156], ["H", "2i", 0.1121, 0.9354, 0.6044], ["H", "2i", 0.1922, 0.5567, 0.5323], ["H", "2i", 0.2382, 0.8849, 0.8465], ["H", "2i", 0.2622, 0.1708, 0.4493], ["H", "2i", 0.3262, 0.8496, 0.0469], ["H", "2i", 0.3798, 0.5819, 0.6718], ["H", "2i", 0.389, 0.3692, 0.0422], ["H", "2i", 0.4749, 0.7326, 0.4133], ["H", "2i", 0.4305, 0.227, 0.763], ["H", "2i", 0.4887, 0.0303, 0.6579], ["N", "2i", 0.1027, 0.6492, 0.344], ["N", "2i", 0.15, 0.3764, 0.8443], ["N", "2i", 0.2383, 0.5105, 0.6257], ["N", "2i", 0.3419, 0.2727, 0.2481]], "relaxed_in": "r²SCAN+rVV10", "starting_structure": "a measured one from the Crystallography Open Database"}, "ground_state": {"method": "r²SCAN+rVV10", "program": "dft", "energy_above_hull_meV_per_atom": 159, "magnetic_order": "none"}, "notes_on_the_results": {"notes": ["By Löwdin's projections, N1's p orbital along the axis of Vzz holds 1.58 electrons, and the two across it 1.20 each on average; N2's p orbital along the axis of Vzz holds 1.60 electrons, and the two across it 1.19 each on average; N4's p orbital along the axis of Vzz holds 1.60 electrons, and the two across it 1.15 each on average. These counts move charge from anions to cations, so they compare only between sites with like neighbours, and to about 0.03 electron. In our tests such counts followed large changes of a gradient, but not always those of about 10%.", "The remaining notes are on the crystal's structure and ground state.", "Its volume ends 5% smaller than in the measured structure from which it began. The calculation leaves out thermal and zero-point expansion."]}, "run_times": {"this_property": ["r²SCAN+rVV10 single point with electric field gradients (48 atoms, 100 k-points): 35 s on 16 vCPUs (Intel Xeon).", "r²SCAN+rVV10 single point (48 atoms, 100 k-points): 40 s on 16 vCPUs (Intel Xeon).", "Together these used 20 vCPU-minutes."]}}